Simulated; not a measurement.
{"material": "Al0.75Sc0.25N with Hf on 6.25% of the cation sites and compensating vacancies on 2.08% of the cation sites, as a (0001) film at +1% biaxial strain", "wanted": "its permittivity, stiffness and piezoelectric constants", "series": ["Al0.75Sc0.25N with 3 Hf on cation sites and 1 cation vacancy, in a cell of 48 formula units, as a film: the strain changes", "Al0.75Sc0.25N with 3 X on cation sites and 1 cation vacancy, in a cell of 48 formula units, as a film at +1% strain: the element X changes"], "method": "Plane-wave PAW DFT in our DFT code, at 0 K, in a neutral periodic cell of 48 formula units, Al32Sc12Hf3N48, with a smooth cutoff centred at 570 eV (510 in HSE06). Structures were searched with the learned potential PET-MAD, and relaxed on the forces of r²SCAN+rVV10. The cations are in one fixed quasi-random arrangement. Vacancies and guest anions are on the lowest sites that a search of the stress-free phase found. The film is a bulk cell with no surfaces, whose plane is held at this strain from the same composition's stress-free wurtzite phase (positive is tensile). Its height is free. Values in r²SCAN, PBEsol and LDA are each relaxed again in that functional, on its own lattice. Gaps are between the last filled and the first empty level on four k-points that include Γ, after a search for lower electronic states, and HSE06's are on the r²SCAN+rVV10 structures. Optical permittivities and Born charges are by perturbation theory, on k-points that our DFT code refines. The ions' harmonic response, the stiffness and the Berry phases are by finite differences on the k-point (¼, ¼, ¼).", "definitions": "Permittivities are relative and at fixed strain, stiffnesses are at fixed field, and piezoelectric constants are the proper ones. All are those of one domain, with no part from moving walls, hopping defects or a change of phase. Axis 3 is c, from a cation to the anion that it bonds along c, and the tensors are averaged about it. d33f = e33/C33 and e31f = e31 − e33·C13/C33 are a clamped film's, kt² = e33²/(e33² + ε₀·ε33·C33), and the sound speed is the longitudinal one at open circuit. Stiffnesses are the slopes of the stress in the strained state, and C13 is that of σ3. The effective polar frequency is that at which one vibration with all the Born charges' strength would give the ions' part of the permittivity. The shifts are means along axis 3, for a field or a strain along it, and linearity is tested only there. Coordinations are Hoppe's effective ones.", "known_errors": ["Mean errors of r²SCAN+rVV10 against measurements at room temperature, with marks that were set beforehand: undoped wurtzites' stiffness, 5% on 15 values (mark 10%); undoped wurtzites' piezoelectric constants, 17% on 6 values (mark 20%); undoped wurtzites' static permittivity, 8% on 5 values (mark 15%); AlScN's stiffness, 5% on 14 values (mark 10%) and 8% on 6 changes with doping (mark 50%); AlScN's piezoelectric constants e, 10% on 11 values (mark 20%) and 22% on 2 changes with doping (mark 50%); AlScN's piezoelectric constants d, 13% on 7 values (mark 30%); d33 in wurtzite alloys other than AlScN, 57% on 4 values (mark 30%), which misses; their gain in d33, 37% on 6 changes with doping (mark 50%); AlN alloys' coupling, 36% on 7 values (mark 30%) and 65% on 2 changes with doping (mark 50%), which misses; AlN alloys' sound speed, 6% on 5 values (mark 7%) and 20% on 3 changes with doping (mark 50%); AlN alloys' static permittivity, 19% on 8 values (mark 20%); wurtzites' optical permittivity, 12% on 11 values (mark 10%) and 37% on 5 changes with doping (mark 50%), which misses.", "For AlN and its alloys alone, the sizes were off by these amounts: static permittivity −35 to +15% (9 values); constants e −13 to +24% (14 values); constants d −22 to +28% (9 values); coupling −4 to +94% (7 values); stiffness −16 to +14% (19 values); optical permittivity −6 to −3% (3 values).", "Most alloys' measured values are films' or resonators', and laboratories differ by up to about half, so that error may not all be the method's. Strained films, GaN's piezoelectric constants and hosts other than AlN, GaN and ZnO weren't checked against measurements.", "Against denser k-meshes, in three alloys, the semilocal permittivities, stiffnesses and e33 moved by 0.2% at most, and the shears' e by under 2%.", "In 8 polar cells VASP, along our DFT code's patterns of shifts, differed on average by 12.6% in the ions' part of ε33, 1.2% in e33 and 0.3% in C33.", "In 12 nitride alloys, the standard deviation between two or three quasi-random arrangements was 0 to 8% in e33, 1 to 12% in d33f and 0 to 5% in ε33."], "phases": {"wurtzite": {"static_permittivity_33": {"r²SCAN+rVV10": 15.57, "r²SCAN": 15.63, "PBEsol": 17.09, "LDA": 16.85}, "static_permittivity_11": {"r²SCAN+rVV10": 9.59, "r²SCAN": 9.63, "PBEsol": 10.16, "LDA": 9.96}, "optical_permittivity_33": {"r²SCAN+rVV10": 5.32, "r²SCAN": 5.29, "PBEsol": 5.87, "LDA": 5.81}, "optical_permittivity_11": {"r²SCAN+rVV10": 5.0, "r²SCAN": 4.98, "PBEsol": 5.45, "LDA": 5.4}, "e33_C_per_m2": {"r²SCAN+rVV10": 2.97, "r²SCAN": 2.89, "PBEsol": 3.28, "LDA": 3.43}, "e31_C_per_m2": {"r²SCAN+rVV10": -0.65, "r²SCAN": -0.61, "PBEsol": -0.71, "LDA": -0.76}, "e15_C_per_m2": {"r²SCAN+rVV10": -0.15, "r²SCAN": -0.14, "PBEsol": -0.16, "LDA": -0.17}, "d33f_pm_per_V": {"r²SCAN+rVV10": 14.84, "r²SCAN": 14.34, "PBEsol": 19.38, "LDA": 19.88}, "e31f_C_per_m2": {"r²SCAN+rVV10": -2.53, "r²SCAN": -2.38, "PBEsol": -3.16, "LDA": -3.45}, "thickness_coupling_kt2_percent": {"r²SCAN+rVV10": 24.2, "r²SCAN": 23.0, "PBEsol": 29.6, "LDA": 31.4}, "C33_GPa": {"r²SCAN+rVV10": 200, "r²SCAN": 202, "PBEsol": 169, "LDA": 173}, "C11_GPa": {"r²SCAN+rVV10": 297, "r²SCAN": 296, "PBEsol": 281, "LDA": 296}, "C12_GPa": {"r²SCAN+rVV10": 146, "r²SCAN": 142, "PBEsol": 144, "LDA": 155}, "C13_GPa": {"r²SCAN+rVV10": 126, "r²SCAN": 123, "PBEsol": 126, "LDA": 135}, "C44_GPa": {"r²SCAN+rVV10": 114, "r²SCAN": 113, "PBEsol": 108, "LDA": 113}, "sound_speed_along_c_km_per_s": {"r²SCAN+rVV10": 8.2, "r²SCAN": 8.2, "PBEsol": 7.82, "LDA": 7.91}, "gap_eV": {"r²SCAN+rVV10": 2.84, "r²SCAN": 2.86, "PBEsol": 2.45, "LDA": 2.41, "HSE06": 3.67}, "lattice_constants_A": {"r²SCAN+rVV10": [3.306, 4.866], "r²SCAN": [3.309, 4.884], "PBEsol": [3.315, 4.834], "LDA": [3.291, 4.781]}, "what_explains_them_in_r²SCAN+rVV10": {"c_over_a": 1.472, "mean_u": 0.4095, "least_and_most_buckling_of_a_column_A": [0.06, 0.56], "volume_per_cation_site_A3": 23.03, "density_g_per_cm3": 3.921, "by_element": {"Al": {"coordination": 4.0, "bond_A": 1.909, "bader_charge_e": 2.49, "born_charge_11_33_e": [2.65, 2.79], "shift_against_N_pm_per_MV_per_cm": 0.33, "shift_against_N_pm_per_percent_of_strain": 1.36}, "Sc": {"coordination": 4.1, "bond_A": 2.098, "bader_charge_e": 1.89, "born_charge_11_33_e": [2.99, 3.41], "shift_against_N_pm_per_MV_per_cm": 0.58, "shift_against_N_pm_per_percent_of_strain": 2.14}, "Hf": {"coordination": 4.5, "bond_A": 2.093, "bader_charge_e": 2.36, "born_charge_11_33_e": [3.63, 4.58], "shift_against_N_pm_per_MV_per_cm": 0.6, "shift_against_N_pm_per_percent_of_strain": 1.62}, "N": {"coordination": 3.7, "bond_A": 1.95, "bader_charge_e": -2.28, "born_charge_11_33_e": [-2.74, -3.0]}}, "mean_stress_in_the_plane_GPa": 3.0, "vacancies'_and_guest_anions'_sites": [{"what": "cation vacancy", "bonded_sites": ["N", "N", "N", "N"], "nearest_dopant_A": 3.1}], "effective_polar_frequency_11_33_per_cm": [600, 437], "ions'_part_of_the_permittivity_33": {"linear": 10.25, "between fields of ±1 MV/cm": 10.24}, "with_the_ions_clamped": {"e33_C_per_m2": -0.35, "C33_GPa": 365}, "ions'_part_of_e33_C_per_m2": {"linear": 3.31, "between strains of ±0.5%": 3.32}}}}, "changes": {"from": "Al0.75Sc0.25N with Hf on 6.25% of the cation sites and compensating vacancies on 2.08% of the cation sites, as a (0001) film at 0% biaxial strain", "the wurtzite phase's static permittivity along c": {"r²SCAN+rVV10": 0.67, "r²SCAN": 0.65, "PBEsol": 0.97, "LDA": 1.07, "methods_agree_on_the_sign": "yes"}, "the wurtzite phase's e33, in C/m²": {"r²SCAN+rVV10": 0.25, "r²SCAN": 0.22, "PBEsol": 0.35, "LDA": 0.4, "methods_agree_on_the_sign": "yes"}, "the wurtzite phase's d33 with its plane clamped, in pm/V": {"r²SCAN+rVV10": 2.45, "r²SCAN": 2.16, "PBEsol": 4.14, "LDA": 4.69, "methods_agree_on_the_sign": "yes"}, "the wurtzite phase's thickness coupling kt², in %": {"r²SCAN+rVV10": 3.9, "r²SCAN": 3.3, "PBEsol": 5.8, "LDA": 6.6, "methods_agree_on_the_sign": "yes"}, "the wurtzite phase's C33, in GPa": {"r²SCAN+rVV10": -19, "r²SCAN": -17, "PBEsol": -23, "LDA": -27, "methods_agree_on_the_sign": "yes"}}, "r²SCAN+rVV10_structure_of_the_wurtzite_phase": {"cell_A": [[9.919, 0.0, 0.0], [0.0, 11.453, 0.0], [0.0, 0.0, 9.733]], "fractional_positions": {"Al": "0.9990 0.0041 0.0056; 0.1609 0.2506 0.0035; 0.0000 0.1622 0.2540; 0.1643 0.4059 0.2501; 0.9963 0.0000 0.5055; 0.1519 0.2531 0.5036; 0.9966 0.1635 0.7574; 0.1646 0.4178 0.7566; 0.0005 0.4912 0.0012; 0.1572 0.9223 0.2577; 0.0068 0.4986 0.5039; 0.1592 0.7548 0.5143; 0.9918 0.6684 0.7569; 0.1597 0.9224 0.7528; 0.3299 0.1717 0.2660; 0.5026 0.4060 0.2698; 0.5074 0.2410 0.5011; 0.3326 0.4954 0.0090; 0.5008 0.7557 0.0026; 0.5071 0.9233 0.2608; 0.5116 0.7585 0.5064; 0.5013 0.9154 0.7503; 0.8394 0.2449 0.0068; 0.6671 0.1603 0.2568; 0.6734 0.9977 0.5093; 0.8381 0.2339 0.5037; 0.6736 0.1584 0.7534; 0.8346 0.7574 0.0016; 0.8337 0.9248 0.2594; 0.8311 0.7559 0.5071; 0.6745 0.6808 0.7505; 0.8422 0.9173 0.7520", "Sc": "0.1623 0.7527 0.9783; 0.3285 0.0042 0.0035; 0.4986 0.2525 0.9939; 0.3295 0.9929 0.4864; 0.3256 0.1681 0.7304; 0.5072 0.4189 0.7077; 0.3352 0.6745 0.2419; 0.3280 0.4981 0.4794; 0.3378 0.6667 0.7379; 0.6724 0.9958 0.9912; 0.8265 0.4084 0.2714; 0.6639 0.6695 0.2543", "Hf": "0.0002 0.6688 0.2437; 0.8390 0.4128 0.7144; 0.6686 0.5029 0.9760", "N": "0.9981 0.0023 0.2006; 0.1642 0.2446 0.2007; 0.0014 0.1587 0.4477; 0.1506 0.4086 0.4410; 0.0008 0.0035 0.6993; 0.1403 0.2606 0.6975; 0.0000 0.1660 0.9529; 0.1664 0.4170 0.9539; 0.0065 0.4921 0.1967; 0.1622 0.7661 0.1944; 0.0006 0.6656 0.4562; 0.1441 0.9086 0.4506; 0.0135 0.5118 0.7003; 0.1500 0.7574 0.7165; 0.9815 0.6546 0.9568; 0.1536 0.9282 0.9457; 0.3301 0.0041 0.2300; 0.4996 0.2426 0.2149; 0.3252 0.1768 0.4664; 0.4961 0.3992 0.4642; 0.3306 0.9855 0.7042; 0.5172 0.2365 0.6993; 0.3180 0.1756 0.9451; 0.4882 0.4243 0.9398; 0.3333 0.4851 0.2128; 0.4993 0.7701 0.1957; 0.3322 0.6893 0.4672; 0.5168 0.9186 0.4541; 0.3183 0.4935 0.6928; 0.5159 0.7573 0.7008; 0.3447 0.6594 0.9657; 0.4949 0.9102 0.9433; 0.6688 0.0006 0.2063; 0.8331 0.2351 0.2032; 0.6714 0.1589 0.4521; 0.8563 0.3989 0.4855; 0.6717 0.9948 0.7093; 0.8332 0.2284 0.6974; 0.6808 0.1714 0.9467; 0.8484 0.4031 0.9475; 0.6534 0.4891 0.1950; 0.8375 0.7670 0.1963; 0.6715 0.6907 0.4546; 0.8364 0.9201 0.4549; 0.6796 0.5177 0.7455; 0.8391 0.7555 0.7023; 0.6688 0.6867 0.9560; 0.8526 0.9125 0.9450"}}, "run_times": ["one phase's search with PET-MAD, and its r²SCAN+rVV10 relaxations in our DFT code (95 atoms): 389 s on 4 vCPUs (AMD EPYC).", "one phase's search with PET-MAD, and its r²SCAN+rVV10 relaxations in our DFT code (95 atoms): 400 s on 8 vCPUs (AMD EPYC).", "one phase's r²SCAN+rVV10 relaxations in our DFT code as a clamped film, with starts and steps from PET-MAD (95 atoms): 136 s on 8 vCPUs (AMD EPYC).", "r²SCAN+rVV10 relaxations and responses to fields and strains, for 1 phase, in our DFT code (95 atoms): 1,320 s on 16 vCPUs (Intel Xeon).", "the phases relaxed again in r²SCAN, in our DFT code, with steps from PET-MAD (95 atoms): 153 s on 8 vCPUs (Intel Xeon).", "r²SCAN relaxations and responses to fields and strains, for 1 phase, in our DFT code (95 atoms): 955 s on 16 vCPUs (Intel Xeon).", "the phases relaxed again in PBEsol, in our DFT code, with steps from PET-MAD (95 atoms): 59 s on 8 vCPUs (AMD EPYC).", "PBEsol relaxations and responses to fields and strains, for 1 phase, in our DFT code (95 atoms): 402 s on 16 vCPUs (Intel Xeon).", "the phases relaxed again in LDA, in our DFT code, with steps from PET-MAD (95 atoms): 56 s on 8 vCPUs (AMD EPYC).", "LDA relaxations and responses to fields and strains, for 1 phase, in our DFT code (95 atoms): 431 s on 16 vCPUs (Intel Xeon).", "HSE06 single points in our DFT code, with a search for lower electronic states (95 atoms): 359 s on 16 vCPUs (Intel Xeon)."]}